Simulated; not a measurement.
{"formula": "C15H17BrN2O4", "space_group": "P2_1", "property": "Bader charges", "method": {"name": "r²SCAN+rVV10, with Bader's analysis of the density", "program": "our DFT code", "known_error": "In our tests on over 100 crystals, our DFT code's and VASP's mean charges of an element differed by 0.01 e in the median, and by about 0.3 e at most, in perchlorates, where our DFT code's match a calculation with all the electrons."}, "notes": ["Sites are numbered by element in the order of the structure's list, and are given only where an element's atoms differ by 0.05 e or more.", "A Bader charge is not an oxidation state: in a salt it's usually smaller, and in an alloy it also counts how the atoms share the space.", "Our own script averages the atoms' charges, and gives any maximum of the density on a bond between two like atoms of a non-metal or metalloid to those atoms.", "The remaining notes are on the crystal's structure and ground state.", "In a crystal of molecules, the gap in r²SCAN+rVV10 was typically 35 to 45% narrower than by G₀W₀ in our tests."], "values": {"mean_charges_e": {"C": 0.4, "H": 0.09, "O": -1.22, "N": -1.29, "Br": -0.16}, "charges_of_unlike_sites_e": {"C1": -0.05, "C2": 0.46, "C3": -0.02, "C4": -0.02, "C5": -0.06, "C6": 0.0, "C7": 2.15, "C8": -0.03, "C9": -0.02, "C10": -0.05, "C11": 1.48, "C12": 0.76, "C13": -0.05, "C14": 1.48, "C15": -0.03, "H1": 0.06, "H2": 0.06, "H3": 0.05, "H4": 0.05, "H5": 0.09, "H6": 0.09, "H7": 0.51, "H8": 0.02, "H9": 0.08, "H10": 0.09, "H11": 0.06, "H12": 0.08, "H13": 0.03, "H14": 0.13, "H15": 0.06, "H16": 0.11, "H17": 0.04, "O1": -1.16, "O2": -1.23, "O3": -1.23, "O4": -1.26}, "mean_basin_volumes_Å3": {"C": 8.8, "H": 6.2, "O": 16.8, "N": 12.1, "Br": 38.0}}, "structure": {"cell": {"a": 6.506, "b": 8.996, "c": 13.452, "beta": 106.17}, "sites": [["C", "2a", 0.0137, 0, 0.0294], ["C", "2a", 0.0721, 0.589, 0.8102], ["C", "2a", 0.0507, 0.9026, 0.4822], ["C", "2a", 0.0625, 0.0925, 0.1158], ["C", "2a", 0.1423, 0.9984, 0.9623], ["C", "2a", 0.1973, 0.0253, 0.5361], ["C", "2a", 0.2238, 0.7652, 0.7199], ["C", "2a", 0.2405, 0.186, 0.1337], ["C", "2a", 0.2244, 0.7528, 0.235], ["C", "2a", 0.3202, 0.0912, 0.9808], ["C", "2a", 0.2984, 0.6059, 0.2862], ["C", "2a", 0.3505, 0.9762, 0.6393], ["C", "2a", 0.3682, 0.1855, 0.0663], ["C", "2a", 0.3951, 0.223, 0.7296], ["C", "2a", 0.425, 0.8272, 0.221], ["H", "2a", 0.0062, 0.0282, 0.2605], ["H", "2a", 0.0515, 0.4408, 0.5919], ["H", "2a", 0.0541, 0.37, 0.4705], ["H", "2a", 0.1249, 0.4275, 0.9853], ["H", "2a", 0.1024, 0.9253, 0.8957], ["H", "2a", 0.1077, 0.1229, 0.5474], ["H", "2a", 0.1136, 0.9761, 0.7192], ["H", "2a", 0.1421, 0.8057, 0.47], ["H", "2a", 0.0984, 0.7336, 0.1634], ["H", "2a", 0.151, 0.8141, 0.2861], ["H", "2a", 0.2279, 0.5376, 0.8446], ["H", "2a", 0.278, 0.2586, 0.2008], ["H", "2a", 0.4202, 0.0903, 0.9283], ["H", "2a", 0.4612, 0.8922, 0.626], ["H", "2a", 0.4205, 0.8434, 0.1398], ["H", "2a", 0.4602, 0.9357, 0.2585], ["H", "2a", 0.5058, 0.2589, 0.0803], ["O", "2a", 0.0994, 0.7405, 0.7832], ["O", "2a", 0.2064, 0.2365, 0.7232], ["O", "2a", 0.1917, 0.5056, 0.3063], ["O", "2a", 0.3137, 0.6687, 0.6843], ["N", "2a", 0.236, 0.9146, 0.7069], ["N", "2a", 0.4803, 0.1007, 0.6916], ["Br", "2a", 0.3744, 0.0963, 0.447]], "relaxed_in": "r²SCAN+rVV10", "starting_structure": "a measured one from the Crystallography Open Database"}, "ground_state": {"method": "r²SCAN+rVV10", "program": "our DFT code", "energy_above_hull_meV_per_atom": 196, "magnetic_order": "none"}, "notes_on_the_results": {"notes": ["The basins leave out 3% of the cell, where the density is under 0.001 electrons per bohr³.", "The remaining notes are on the crystal's structure and ground state.", "Its volume ends 6% smaller than in the measured structure from which it began. The calculation leaves out thermal and zero-point expansion."]}, "run_times": {"this_property": ["Our DFT code, r²SCAN+rVV10 single point with Bader charges (78 atoms, 60 k-points): 1.7 min on 16 vCPUs (Intel Xeon)."]}}